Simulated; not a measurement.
{"formula": "AgGaO2", "space_group": "R-3m", "property": "surface energy and band edges", "of": {"face": "(0 1 -1 2)", "termination": "O, with AgGa at 0.56 Å beneath it as cut"}, "method": {"name": "r²SCAN on a slab, with HSE06 for the band edges that are marked so", "program": "dft", "known_error": "In our tests on ten faces, ionisation energies were on average 0.4 eV off in HSE06 and 0.8 in r²SCAN, and up to 1.1 and 1.7 too low (MgO), and seven faces' affinities 0.3 and 0.4 eV off on average, and up to 0.9 and 1.2; the surface energy is untested."}, "notes": ["The band edges are the crystal's own, and leave out the face's states in the gap.", "The cut breaks 10.4 Ag–Ag (2.98 Å) and 10.4 Ga–O (1.99 Å) bonds per nm², for the two new faces together.", "The Ag–Ag pairs were taken for bonds by their distances alone. Here those atoms are at most weakly bonded to each other, so those pairs are better read as contacts.", "The slab is bare and stoichiometric. A learned potential (PET-OMat) chose its cut and starting positions, from which r²SCAN relaxed it, with its middle held. A reconstruction may have been missed.", "The remaining notes are on the crystal's structure and ground state.", "r²SCAN puts Cu's and Ag's filled d levels too high, so such a compound's gap is typically 0.8 to 1.5 eV too narrow, and can close."], "structure": {"cell": {"a": 2.984, "c": 18.626}, "sites": [["Ag", "3a", 0, 0, 0], ["Ga", "3b", 0, 0, 0.5], ["O", "6c", 0, 0, 0.1128]], "relaxed_in": "r²SCAN", "starting_structure": "a calculated one from the Open Quantum Materials Database", "slab": {"atoms": 36, "thickness_A": 22.4, "surface_cell": {"a": 2.98, "b": 6.44, "gamma": 90.0}}}, "values": {"surface_energy_J_per_m2": 0.82, "ionisation_energy_eV": 5.74, "electron_affinity_eV": 4.64, "ionisation_energy_hse06_eV": 6.31, "electron_affinity_hse06_eV": 4.29, "gap_at_face_eV": 0.85, "filled_surface_states_above_valence_top_eV": 0.25, "tensile_surface_stress_averaged_over_directions_N_per_m": 1.3, "outer_atoms_move_out_from_slab_middle_A": {"O": -0.04}}, "ground_state": {"method": "r²SCAN", "program": "dft", "energy_above_hull_meV_per_atom": 0, "magnetic_order": "none"}, "run_times": {"this_property": ["The learned potential PET-OMat, first guess at the structure, which DFT may not use (4 atoms): 12 s on 4 vCPUs (Intel Xeon).", "The learned potential PET-OMat, screening and relaxations of candidate slabs, 3 runs (at most 128 atoms): from 28 s (1 face) to 3.4 min (12 faces) on 16 vCPUs (AMD EPYC), summing to 5.5 min.", "r²SCAN relaxation in a fixed cell, 6 runs (cell with vacuum): from 24 s (24 atoms, 18 k-points, 3 steps) to 5.7 min (80 atoms, 9 k-points, 4 steps) on 16 vCPUs, summing to 10 min.", "r²SCAN single point, 7 runs: from 4 s (4 atoms, 272 k-points) to 32 s (28 atoms, 16 k-points, cell with vacuum) on 4 vCPUs, summing to 2.1 min.", "r²SCAN single point, 5 runs (cell with vacuum): from 22 s (36 atoms, 28 k-points) to 1.7 min (80 atoms, 12 k-points) on 16 vCPUs, summing to 4.1 min.", "r²SCAN single point with band energies, 3 runs (cell with vacuum): from 61 s (44 atoms, 16 k-points, bands at 29 k-points) to 6.2 min (80 atoms, 12 k-points, bands at 29 k-points) on 16 vCPUs, summing to 8.3 min.", "r²SCAN single point with band energies, 2 runs (4 atoms, bands at 1 k-point): 2 s (432 k-points) and 2 s (196 k-points) on 4 vCPUs (AMD EPYC).", "HSE06 single point, 4 runs: from 13 s (4 atoms, 432 k-points) to 63 min (56 atoms, 6 k-points, cell with vacuum) on 16 vCPUs, summing to 66 min.", "Together these used 25 vCPU-hours.", "These runs were for 3 cuts of its faces together."]}}